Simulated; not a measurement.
{"formula": "B3S3Br3", "space_group": "P2_1/c", "property": "relaxed structure and formation energy", "method": {"name": "r²SCAN+rVV10", "program": "dft", "known_error": "On crystals of molecules or chains in our tests, it missed measured formation enthalpies by 0.07 eV per atom and volumes by 3% on average. Its competing phases and elements may have used any of our builds. Put on one zero, their energies agreed within 0.13 meV per atom in nine of ten, but about one magnetic run in fifty ended in another state."}, "notes": ["The hull is built from a list of measured and predicted phases of these elements, in the same method. Most of those were relaxed by a learned potential and then loosely by DFT, which in a few left the potential's cell as it was.", "The cohesive energy is relative to free atoms, and not to free molecules.", "A label such as B1 counts that element's sites, in the structure's order.", "In a crystal of molecules, the gap in r²SCAN+rVV10 was typically 35 to 45% narrower than by G₀W₀ in our tests."], "caution": "Some of these results are doubtful; see the notes after them.", "values": {"formation_energy_eV_per_atom": -0.549, "energy_above_hull_meV_per_atom": 0, "cohesive_energy_eV_per_atom": 4.17, "band_gap_eV": 3.63, "gap_is_direct": false, "least_direct_gap_eV": 3.71, "density_g_per_cm3": 2.76, "volume_Å3_per_atom": 24.58, "magnetic_order": "none", "dimensions_of_bonding": 0, "is_polar": false, "nearest_neighbours_Å": {"B–S": 1.8, "B–Br": 1.92}, "neighbours": {"B1, B2 and B3": "2 S at 1.80 Å and 1 Br at 1.92 Å", "S1, S2 and S3": "2 B at 1.80 Å (109° apart)", "Br1, Br2 and Br3": "1 B at 1.92 Å"}, "lowest_mixture_of_other_formulas": [{"formula": "B2S3", "space_group": "P2_1/c", "share_of_atoms": 0.556, "formation_energy_eV_per_atom": -0.479, "structure_is_from": "Alexandria"}, {"formula": "BBr3", "space_group": "P6_3/m", "share_of_atoms": 0.444, "formation_energy_eV_per_atom": -0.555, "structure_is_from": "the Materials Project"}], "energy_above_that_mixture_meV_per_atom": -36}, "measured": ["Measured at an unlisted temperature: a = 14.060 Å, b = 4.140 Å, c = 17.880 Å and β = 115.50° (Zeitschrift für Naturforschung B 29, 596, 1974; COD 7209445). The relaxed volume is 5.8% smaller. In the measured cell, the relaxed fractional coordinates put every atom within 0.22 Å of its measured place. One B atom's nearest Br in the measured crystal lies at 1.87 Å, and in the relaxed one those two lie 1.92 Å apart. Either the calculation or the measurement may be at fault, since published coordinates are often much less sure than the cell.", "Measured: volume 26.09 Å³/atom (diffraction)."], "structure": {"cell": {"a": 13.722, "b": 4.012, "c": 17.822, "beta": 115.57}, "sites": [["B", "4e", 0.1214, 0.2096, 0.1664], ["B", "4e", 0.2612, 0.0296, 0.5941], ["B", "4e", 0.3345, 0.0221, 0.7746], ["S", "4e", 0.132, 0.2159, 0.5707], ["S", "4e", 0.2155, 0.2825, 0.273], ["S", "4e", 0.3704, -0.0879, 0.6919], ["Br", "4e", 0.0121, 0.5079, 0.3477], ["Br", "4e", 0.2869, -0.0594, 0.4983], ["Br", "4e", 0.4429, -0.083, 0.8841]], "relaxed_in": "r²SCAN+rVV10", "before_relaxation": {"source": "a calculated one from the Materials Project", "space_group": "P2_1/c", "cell": {"a": 14.687, "b": 4.954, "c": 18.927, "beta": 115.28}, "sites": [["B", "4e", 0.1125, 0.1599, 0.1639], ["B", "4e", 0.2521, 0.1541, 0.6003], ["B", "4e", 0.3246, 0.2388, 0.769], ["S", "4e", 0.1231, 0.2442, 0.5758], ["S", "4e", 0.2057, 0.1442, 0.2642], ["S", "4e", 0.3609, 0.134, 0.6934], ["Br", "4e", 0.021, 0.5538, 0.3517], ["Br", "4e", 0.2779, 0.0592, 0.5116], ["Br", "4e", 0.4319, 0.2264, 0.8733]]}}, "notes_on_the_results": {"notes": ["DFT reaches this structure both by itself and after a learned potential has taken the relaxation's first steps. No distortion of lower symmetry was looked for, except any that an order of spins or orbitals brings, so the crystal may be unstable against one.", "The crystal's relaxation moved far from the starting structure.", "Through its 2 S and 1 Br, each B shares corners with 2 B (B–S–B 109°).", "The strongest bonds, judged by their lengths, form separate B₃S₃Br₃ groups, and the shortest contact between those is B–S at 3.61 Å.", "The formation energy is relative to α-rhombohedral B, orthorhombic S₈ and solid Br₂.", "The relaxed crystal is itself among the listed phases, one from the Materials Project, and the Materials Project or the COD lists a sample in its space group.", "No moments survive from a start with parallel spins.", "The band gap is indirect, from the zone-boundary point k = (0.5, 0, 0) to the zone-boundary point k = (0, 0.5, 0.5). The least direct gap lies at the zone-boundary point k = (0.5, 0, 0). Here k is in the reciprocal axes of the conventional cell."]}, "run_times": {"relaxation_and_ground_state": ["The learned potential PET-MAD, first guess at the structure, which DFT may not use (36 atoms): 28 s on 4 vCPUs (AMD EPYC).", "r²SCAN+rVV10 single point, 2 runs (36 atoms, spin-polarised): 10 s (12 k-points) and 11 s (15 k-points) on 16 vCPUs (AMD EPYC).", "r²SCAN+rVV10 relaxation, 5 runs (36 atoms): from 7 s (18 k-points, 2 steps) to 35 s (12 k-points, 9 steps) on 16 vCPUs, summing to 79 s.", "r²SCAN+rVV10 single point with band energies, 3 runs (36 atoms, 18 k-points): from 9 s (bands at 11 k-points) to 11 s (bands at 43 k-points) on 16 vCPUs (AMD EPYC), summing to 30 s.", "Together these used 37 vCPU-minutes."]}}